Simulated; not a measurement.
{"formula": "Ca2MgTeO6", "space_group": "C2/m", "property": "dielectric response", "method": {"name": "r²SCAN perturbation theory, at 0 K", "program": "dft", "known_error": "In our tests against measurements, in r²SCAN, electronic permittivities of main-group and closed-shell compounds were typically 4% too high (65 crystals), and static ones under 20 were 4% off (85, mostly measured at room temperature)."}, "notes": ["The indices and the reflectance, at normal incidence, hold well below the gap and above the vibrations, and the polarisability is by Clausius and Mossotti's relation. A single permittivity is a mean over directions, and the single index and the reflectance follow from the mean electronic permittivity. The principal indices are listed lowest first, and the birefringence is their spread.", "Tensors have x along a and y in the plane of a and b, and a Born tensor is that of the atom at its site's listed position, with a row for each direction of the field. An element's sites are numbered in the structure's order.", "The listed frequencies are harmonic, at Γ and transverse, with each degenerate set given once. Stability away from Γ wasn't calculated.", "The values leave out spin–orbit coupling.", "The remaining notes are on the crystal's structure and ground state.", "The gap in r²SCAN is typically 20 to 30% too narrow, by our tests."], "values": {"static_permittivity": 15.9, "electronic_permittivity": 3.44, "ionic_permittivity": 12.4, "refractive_index": 1.85, "principal_refractive_indices": [1.846, 1.85, 1.867], "birefringence": 0.021, "reflectance_below_the_gap": 0.09, "electronic_polarisability_Å3_per_formula_unit": 12.5, "static_permittivity_tensor": [[13.1, 0, 1.1], [0, 23.7, 0], [1.1, 0, 10.8]], "electronic_permittivity_tensor": [[3.47, 0, -0.03], [0, 3.42, 0], [-0.03, 0, 3.42]], "born_charges_e": [{"site": "Ca", "mean": 2.46, "tensor": [[2.43, 0, -0.02], [0, 2.46, 0], [-0.18, 0, 2.48]]}, {"site": "Mg", "mean": 2.37, "tensor": [[2.33, 0, -0.24], [0, 2.36, 0], [0.25, 0, 2.43]]}, {"site": "Te", "mean": 4.65, "tensor": [[4.8, 0, 0.01], [0, 4.57, 0], [0.02, 0, 4.58]]}, {"site": "O1", "mean": -1.98, "tensor": [[-2.08, 0, -0.34], [0, -1.61, 0], [-0.35, 0, -2.26]]}, {"site": "O2", "mean": -1.99, "tensor": [[-1.96, 0.3, 0.24], [0.34, -2.16, -0.25], [0.2, -0.23, -1.86]]}], "infrared_active_frequencies_cm-1": [121, 198, 240, 265, 306, 307, 335, 339, 375, 387, 396, 425, 671, 682, 712], "permittivity_that_each_adds": [5.42, 1.85, 0.85, 0.07, 0.08, 0.83, 0.88, 0.59, 0.03, 0.09, 0.61, 0.52, 0.2, 0.23, 0.16], "other_optical_frequencies_cm-1": [84, 109, 204, 208, 225, 293, 430, 446, 474, 605, 613, 765], "highest_polar_longitudinal_frequency_cm-1": 794}, "structure": {"cell": {"a": 9.478, "b": 5.489, "c": 5.502, "beta": 125.11}, "sites": [["Ca", "4i", 0.249, 0, 0.7338], ["Mg", "2a", 0, 0, 0], ["Te", "2d", 0, 0.5, 0.5], ["O", "4i", 0.2618, 0, 0.1683], ["O", "8j", 0.0517, 0.2562, 0.3126]], "relaxed_in": "r²SCAN", "starting_structure": "a calculated one, made by putting other elements into a structure from the Materials Project or the Crystallography Open Database and relaxing it with the learned potential PET-OMat"}, "ground_state": {"method": "r²SCAN", "program": "dft", "energy_above_hull_meV_per_atom": 19, "magnetic_order": "none"}, "notes_on_the_results": {"notes": ["Of the 12.4 that the ions add to the mean permittivity, 5.42 comes from the vibration at 121 cm⁻¹ (kinetic energy 56% Ca and 38% O) and 1.85 from that at 198 cm⁻¹ (74% Ca, 14% O and 13% Te). The polar vibrations' mean frequency, weighted by what each adds and taken over inverse squares, is 163 cm⁻¹.", "The lowest optical vibration's kinetic energy is 90% O, and the highest one's 100% O.", "The structure's symmetry forbids piezoelectricity.", "The remaining notes are on the crystal's structure and ground state.", "The crystal lies 19 meV per atom above another structure of this formula, one from Alexandria in space group P2_1/c."]}, "run_times": {"this_property": ["r²SCAN DFPT Γ-point phonons, permittivity and Born charges with their ground state (10 atoms, 72 k-points, further k-points of its own for the field's response): 12 s on 16 vCPUs (AMD EPYC)."]}}